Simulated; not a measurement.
{"formula": "KBiP2S6", "space_group": "P2_1", "property": "orbital make-up of the electronic states", "method": {"name": "r²SCAN, with Löwdin's projections of the states", "program": "our DFT code", "known_error": "In our tests on 61 crystals, our DFT code and VASP agreed within 0.05 eV on a centre and 1 point on a share nine times in ten, but another choice of orbitals often changes a share by 10 to 60% of itself, and typically moves a centre by 0.1 eV, or by 0.3 for an early metal's d and 0.7 for a metal's p."}, "notes": ["Our DFT code projects the states on free atoms' orbitals, made orthogonal by Löwdin's method, and our own script averages over energy, so counts and shares are approximate.", "A shell's centre is the mean energy of the middle 80% of its filled states, over all its element's atoms, and its marks are the means around their 10% and 90% points. Its count includes its share of the bonds, so a formally empty shell has one too.", "Energies are from the valence-band top, and states are counted down to −17 eV. A shell may have gaps between its marks, so its centre is a mean and needn't be a level. Weight in a distant band can pull a mark far out, and the centre too.", "The shares of the highest filled and the lowest empty state are means over any states that are degenerate with them. Those within 0.3 eV can differ, since a flatter band nearby can outweigh that state.", "The rest of the states lies in shells that aren't named, such as most elements' outer s, or in no orbital, as between the atoms. Most metals' empty p shells aren't projected on, so their neighbours' counts and shares take in part of that weight.", "These states are calculated without spin–orbit coupling, which would split Bi 6p.", "The remaining notes are on the crystal's structure and ground state.", "Without spin–orbit coupling, the gap in r²SCAN of a compound of Pb, Bi or Po can be far wider than the real one, as it is in PbTe and Bi₂Te₃.", "With spin–orbit coupling a gap in r²SCAN is usually too narrow, so it needn't be nearer the real one than the gap without."], "structure": {"cell": {"a": 6.689, "b": 7.558, "c": 9.932, "beta": 92.1}, "sites": [["K", "2a", 0.1976, 0, 0.0026], ["Bi", "2a", 0.2929, 0.7396, 0.4847], ["P", "2a", 0.1873, 0.2886, 0.328], ["P", "2a", 0.2982, 0.511, 0.201], ["S", "2a", 0.0738, 0.7029, 0.7523], ["S", "2a", 0.0905, 0.702, 0.2289], ["S", "2a", 0.155, 0.4019, 0.5153], ["S", "2a", 0.3272, 0.4268, 0.0154], ["S", "2a", 0.4071, 0.0998, 0.3288], ["S", "2a", 0.4489, 0.0887, 0.6903]], "relaxed_in": "r²SCAN", "starting_structure": "a measured one from the Crystallography Open Database"}, "values": {"filled_shells": {"K 3p": {"electrons_per_atom": 6.0, "centre_eV": -12.54, "lower_mark_eV": -12.8, "upper_mark_eV": -12.3}, "Bi 6s": {"electrons_per_atom": 2.0, "centre_eV": -9.92, "lower_mark_eV": -12.7, "upper_mark_eV": -3.9}, "Bi 6p": {"electrons_per_atom": 2.1, "centre_eV": null, "lower_mark_eV": null, "upper_mark_eV": -1.6}, "P 3p": {"electrons_per_atom": 2.9, "centre_eV": null, "lower_mark_eV": null, "upper_mark_eV": -2.5}, "S 3p": {"electrons_per_atom": 4.6, "centre_eV": -2.03, "lower_mark_eV": -5.7, "upper_mark_eV": -0.4}}, "shares_within_0.3_eV_of_the_valence_band_top_percent": {"S 3p": 93, "P 3p": 2, "Bi 6p": 1, "Bi 6s": 1, "the rest": 4}, "shares_within_0.3_eV_of_the_conduction_band_bottom_percent": {"Bi 6p": 53, "S 3p": 26, "P 3p": 6, "the rest": 14}, "shares_of_the_highest_filled_state_percent": {"S 3p": 92, "P 3p": 4, "Bi 6p": 1, "the rest": 4}, "shares_of_the_lowest_empty_state_percent": {"Bi 6p": 52, "S 3p": 24, "P 3p": 9, "the rest": 15}}, "ground_state": {"method": "r²SCAN", "program": "our DFT code", "energy_above_hull_meV_per_atom": 0, "magnetic_order": "none"}, "notes_on_the_results": {"notes": ["Part of Bi 6p lies far down, among the s bands, which pull its lower mark down to −10.7 eV, and can pull its centre too, which comes out at −3.73 eV, so neither is given as a value.", "Part of P 3p lies far down, among the s bands, which pull its lower mark down to −12.9 eV, and can pull its centre too, which comes out at −6.83 eV, so neither is given as a value.", "The highest energy at which K 3p holds most of the states is −12.41 eV, with no empty range between that and the next filled states."]}, "run_times": {"this_property": ["Our DFT code, r²SCAN single point with density of states (20 atoms, 48 k-points, 432-point k-mesh for the density of states): 78 s on 16 vCPUs (AMD EPYC)."]}}